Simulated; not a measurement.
{"molecule": "CHF2CF2CH2F", "what": "The cross section and rate for the ionisation of 1,1,2,2,3-pentafluoropropane by electrons, with its polarisability, in the gas", "formula": "C3H3F5", "smiles": "FCC(F)(F)C(F)F", "about": "Each species is calculated as one molecule in vacuum, in its lowest form found. Molecules are chosen to fill series, and some have never been made.", "series": ["The ions of fluoropropanes, in the gas"], "method": {"structure": "The lowest form found of the neutral, a singlet, from starts that the learned potential OrbMol-v2 proposed. It was relaxed in ωB97X-D3(BJ), in PySCF.", "cross_section": "The binary-encounter-Bethe (BEB) model of Kim and Rudd (Phys. Rev. A 50, 3954), a formula with no fitted constant, on the binding and kinetic energies of Hartree–Fock orbitals from PySCF 2.15.1. Those are in def2-TZVP. The level with the largest share (98%) of the orbital that ωB97X-D3(BJ)'s ion lacks is moved to ωB97M-V's vertical ionisation energy, as is any that lies above that, and the others keep Hartree–Fock's energies, which are often too deep. The rates depend strongly on those levels, so they're rougher than the peak. It's the total over all the ions that a collision gives, but leaves out excitation followed by autoionisation. Orbitals of like energies are listed together.", "on_G₀W₀'s_levels": "The same sum, on ωB97X-D3(BJ)'s orbitals in that basis, with their binding energies from PySCF's G₀W₀ (density-fitted, by analytic continuation), and with no level moved. Each estimates a band of the photoelectron spectrum, without spin–orbit coupling, though beyond about 20 eV a real band often breaks up into satellites. Levels that DFT puts deeper than 40 eV only keep DFT's energies, and are marked so. A level's make-up is Löwdin's, in the free atoms' orbitals.", "dipole_and_polarisability": "ωB97M-V without its VV10 term, in PySCF, with all electrons in x2c-TZVPPall and diffuse functions. The polarisability is the electronic part alone, from the dipole in small static fields."}, "checks_against_measurements": ["On 13 measured peak cross sections of main-group molecules (etchants, CO2 and halides of Si, Ga, Ge and Sn), BEB on Hartree–Fock's levels is off by a mean of 1.54 Å² (20.6%), and it misses the limits that were set beforehand (20% in values, 50% in their differences, and 85% of those with the right sign). Its mean signed error is -9.8%, and its largest is 3.71 Å². Its differences between related molecules are 38% off, and 10 of the 11 that are clearly not zero have the right sign. On those 13, BEB on G₀W₀'s levels is off by 22.7%, and misses the limits too. On 7 more (alcohols, oxides of nitrogen and C2H2), which are too few to judge, the two are off by 12.5% and 20.6%, or 16.1% and 19.5% with a rough value for SiMe4.", "The rates, and the cross sections away from the peak, aren't checked.", "On 240 measured photoelectron bands up to 20 eV, of 50 small closed-shell molecules with no metal (matched in order), G₀W₀ is off by a mean of 0.24 eV (1.6%) and at most 1.0 eV, which passes the limit of 3% that was set beforehand. On 58 measured first bands of closed shells, many with heavy atoms, G₀W₀ is off by a mean of 0.15 eV (1.3%) and at most 0.5 eV, which passes the limit of 3% that was set beforehand. Radicals' aren't checked.", "On 16 measured polarisabilities (of hydrides, halides, three metallocenes and OsO4), ωB97M-V is off by a mean of 0.31 Å³ (3.6%), which passes the limit of 6% that was set beforehand, as do its trends. Its mean signed error is -2.2%, and its largest is 0.93 Å³. Its differences between related molecules are 11% off, and 23 of the 23 that are clearly not zero have the right sign."], "doubts": ["Some of these results are doubtful; see the notes after them."], "vertical_ionisation_energy_eV": {"ωB97M-V": 12.34, "PBE0-D3(BJ)": 12.04, "r²SCAN-D4": 11.53, "B2GP-PLYP-D3(BJ)": 12.45, "CCSD(T)": 12.72}, "Hartree–Fock_orbitals_[binding_eV,kinetic_eV,electrons]": [[14.2, 65.4, 2, "moved to the ionisation energy"], [15.5, 57.4, 2], [16.1, 66.5, 2], [17.2, 78.5, 2], [17.9, 92.1, 4], [18.4, 81.3, 2], [18.8, 87.0, 4], [19.4, 83.6, 2], [19.9, 69.7, 4], [20.9, 76.8, 2], [21.3, 68.0, 2], [21.8, 69.5, 2], [22.4, 63.3, 4], [24.6, 69.6, 2], [27.3, 55.6, 2], [30.0, 58.0, 2], [44.3, 103.7, 6], [46.0, 94.9, 4], [310.5, 436.2, 6], [716.6, 1013.4, 10]], "BEB_cross_section_Å²": {"15 eV": 0.138, "20 eV": 0.844, "30 eV": 3.7, "50 eV": 7.33, "70 eV": 8.96, "100 eV": 9.77, "200 eV": 9.08, "500 eV": 6.04, "1000 eV": 3.86}, "its_peak": {"eV": 116, "Å²": 9.85}, "BEB_rate_coefficient_for_Maxwellian_electrons_m³_per_s": {"kT = 2 eV": {"value": 2.4e-17, "with_the_methods'_highest_and_lowest_ionisation_energies": [2.1e-17, 3.5e-17]}, "kT = 3 eV": {"value": 3.5e-16, "with_the_methods'_highest_and_lowest_ionisation_energies": [3.3e-16, 4.3e-16]}, "kT = 5 eV": {"value": 4.1e-15, "with_the_methods'_highest_and_lowest_ionisation_energies": [3.9e-15, 4.5e-15]}, "kT = 10 eV": {"value": 3.6e-14, "with_the_methods'_highest_and_lowest_ionisation_energies": [3.5e-14, 3.7e-14]}}, "on_G₀W₀'s_levels": {"G₀W₀_levels_[binding_eV,kinetic_eV,electrons,make-up]": [[12.9, 72.9, 2, "55% F 2p, 33% C 2p"], [14.1, 68.0, 2, "58% F 2p, 20% H 1s"], [14.5, 76.0, 2, "68% F 2p"], [15.4, 83.5, 2, "84% F 2p"], [15.6, 93.3, 4, "98% F 2p"], [16.3, 87.3, 6, "96% F 2p"], [17.0, 83.4, 2, "95% F 2p"], [18.0, 57.6, 2, "51% F 2p, 34% C 2p"], [18.1, 67.9, 2, "62% F 2p, 22% C 2p"], [19.1, 69.6, 4, "67% F 2p, 24% C 2p"], [20.1, 68.0, 4, "62% F 2p, 26% C 2p"], [20.4, 57.3, 2, "49% F 2p, 37% C 2p"], [22.2, 71.9, 2, "51% F 2p"], [24.5, 56.8, 2, "32% C 2s, 21% C 2p"], [26.5, 60.6, 2, "40% C 2s, 20% C 2p"], [38.4, 103.8, 6, "81% F 2s"], [40.0, 93.4, 4, "72% F 2s"], [284.1, 435.7, 6, "99% C 1s", "DFT's"], [674.7, 1012.8, 10, "100% F 1s", "DFT's"]], "BEB_cross_section_Å²": {"15 eV": 0.139, "20 eV": 1.44, "30 eV": 4.97, "50 eV": 9.01, "70 eV": 10.7, "100 eV": 11.5, "200 eV": 10.5, "500 eV": 6.88, "1000 eV": 4.37}, "its_peak": {"eV": 110, "Å²": 11.5}, "BEB_rate_coefficient_for_Maxwellian_electrons_m³_per_s": {"kT = 2 eV": 3.2e-17, "kT = 3 eV": 5.1e-16, "kT = 5 eV": 5.8e-15, "kT = 10 eV": 4.7e-14}, "agreement": "Its first level, at 12.86 eV, is 4% above ωB97M-V's vertical ionisation energy. Its peak is 17% above that on Hartree–Fock's levels, and its rate at kT = 3 eV is 46% above theirs."}, "in_ωB97M-V": {"dipole_moment_D": 1.69, "mean_polarisability_Å³": 6.41}, "atoms_in_ωB97X-D3(BJ)_Å": "F 0.000 0.000 0.000; C -0.161 -0.789 1.123; C 0.801 -1.962 1.046; F 0.465 -2.771 0.007; F 0.678 -2.677 2.192; C 2.267 -1.550 0.850; F 2.622 -0.715 1.860; F 3.054 -2.646 0.905; H -1.183 -1.174 1.151; H 0.054 -0.193 2.012; H 2.415 -1.043 -0.107", "notes_on_the_results": {"doubts": ["ωB97M-V is 0.38 eV from CCSD(T) for the vertical ionisation energy, so the main value is unsure."]}, "run_times": ["ωB97X-D3(BJ) relaxations of a neutral species, with its vibrations, and its single points in four functionals and with spin–orbit coupling, and its ions at that structure, its Hartree–Fock orbitals and its dipole in small fields, in PySCF (11 atoms): 611 s on 8 vCPUs (AMD EPYC).", "ωB97X-D3(BJ) single points of a neutral and its cation, with the neutral's Hartree–Fock orbitals and G0W0 levels, in PySCF (11 atoms): 75 s on 4 vCPUs (AMD EPYC)."]}